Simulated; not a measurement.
{"formula": "HgCdSeS", "space_group": "R3m", "property": "point defect", "of": {"defect": "N on Se's site"}, "method": {"name": "r²SCAN+rVV10 supercell at one k-point, searched from several starting structures in PBEsol, corrected for its size, and set against HSE06's band edges", "program": "VASP 6.6.1, with our DFT code for the band edges and the permittivity, and pydefect 0.10.1 for the correction", "known_error": "Twenty-four acceptors' levels were 0.26 eV from measured ones on average, and mostly too deep; formation energies were 0.5 eV off for Schottky and Frenkel pairs, nearly all in halides, and a like calculation of neutral oxygen vacancies was 0.8 eV off."}, "notes": ["Charges from +1 to −1 were calculated, in a supercell of 48 atoms whose images lie 11.2 Å apart. There, at one mean-value k-point, away from Γ, VASP relaxed eight defect structures with PBEsol, and then, with r²SCAN+rVV10, the best at each charge that the defect held. A relaxation stops, often at its first step in the second functional, once it is predicted to gain under 4 meV more in the first or 8 meV in the second, and that gain is counted. One that runs out of steps may have up to 50 meV left. The size correction (after Kumagai and Oba) uses a static permittivity of 13.1 to 15.6 by axis, from our DFT code's perturbation theory with r²SCAN. That functional gives this crystal a direct gap of only 0.21 eV, so the permittivity is a rough one, from a coarse k-mesh that avoids the points of high symmetry.", "Only the nearest neighbours are listed, so longer bonds may be left out.", "The remaining notes are on the crystal's structure and ground state.", "The ground state's two gaps alone don't show whether spin–orbit coupling has inverted the bands."], "caution": "Some of these results are doubtful; see the notes after them.", "values": {"stable_charges": null, "transition_levels": null, "formation_energy_with_fermi_level_at_valence_band_top_eV": null, "formation_energy_with_fermi_level_in_mid_gap_eV": null}, "structure": {"cell": {"a": 4.239, "c": 20.782}, "sites": [["Hg", "3a", 0, 0, 0], ["Cd", "3a", 0, 0, 0.4917], ["Se", "3a", 0, 0, 0.6192], ["S", "3a", 0, 0, 0.1227]], "relaxed_in": "r²SCAN+rVV10", "starting_structure": "a calculated one from the Alexandria database"}, "ground_state": {"method": "r²SCAN+rVV10", "program": "our DFT code", "energy_above_hull_meV_per_atom": 37, "magnetic_order": "none"}, "notes_on_the_results": {"notes": ["The band edges are HSE06's, by our DFT code, 0.7 eV apart. Aligned by the mean electrostatic potential, HSE06's valence-band top lies 0.26 eV below r²SCAN+rVV10's, and its conduction-band bottom 0.27 eV above r²SCAN+rVV10's, whose gap is 0.16 eV with the supercell's settings. These values leave out spin–orbit coupling, which narrows the ground state's gap by 0.08 eV. Unless it is said below, a deep level stays put while those edges move, so its depth changes by that edge's shift.", "The defect's levels aren't settled, since at a charge of +1 the whole cell rearranged. Started from the same rearrangement, the perfect supercell gains nothing that matters in PBEsol, so the rearrangement is the defect's own, and reaches too far for this cell.", "The study goes on without counting those runs of the defect, so none of the numbers below is settled. That leaves no calculated state at a charge of +1, though one there may be stable. It may lie far lower, so any formation energy below may be far too high, and any charge beyond those that were calculated is a guess. As the Fermi level rises through the gap, the defect's charge goes from 0 to −1. (0/−1) is shallow: no deeper state of its hole was found, and a hydrogen-like model with a calculated band mass of 0.51 free-electron masses binds it by roughly 0.032 eV.", "At a charge of −1, it has 3 Hg at 2.18 Å and 1 Cd at 2.21 Å, where Se had 3 Hg at 2.64 Å and 1 Cd at 2.65 Å.", "Formation energy, not settled: 3.85 eV with the Fermi level in mid-gap (4.16 eV at the valence-band top and 3.50 eV at the conduction-band bottom), under the conditions of growth that favour the defect most, with chemical potentials, counted from the elements at 0 K, of −1.03 eV for N and −0.51 eV for Se, in equilibrium with elemental Hg, N₂ gas at 1000 K and 1 bar and solid HgSe from the Materials Project. These energies put the crystal 37 meV per atom above its competing phases of other formulas, so it is taken as level with them, which narrows the chemical potentials' range or fixes them.", "At a charge of +1 at least one starting structure didn't settle, or rearranged the whole cell, and is left out.", "These further numbers aren't settled. A state at a charge of +1 isn't counted, since the whole cell rearranged. If it is counted, then by r²SCAN+rVV10's own states, at +1 and −1, the uncounted state at a charge of +1 misses being stable by 0.98 eV.", "The remaining notes are on the crystal's structure and ground state.", "In r²SCAN+rVV10, a gap as narrow as this crystal's is often half the real one, or less."]}, "run_times": {"this_property": ["Our DFT code, r²SCAN single point, 2 runs (4 atoms): 6 s (108 k-points) and 12 s (392 k-points) on 4 vCPUs (AMD EPYC).", "Our DFT code, r²SCAN single point with band energies, 4 runs (4 atoms, 242 k-points): from 7 s (bands at 12 k-points) to 20 s (bands at 150 k-points) on 4 vCPUs (AMD EPYC), summing to 45 s.", "Our DFT code, HSE06 single point with band energies, 2 runs (4 atoms, 196 k-points): 29 s (bands at 1 k-point) and 58 s (bands at 3 k-points) on 16 vCPUs (AMD EPYC).", "Our DFT code, r²SCAN single point with band energies (4 atoms, 196 k-points, bands at 4 k-points): 8 s on 4 vCPUs (Intel Xeon Platinum 8488C).", "Our DFT code, r²SCAN DFPT permittivity and Born charges with their ground state (4 atoms, 108 k-points): 4.6 min on 4 vCPUs (Intel Xeon Platinum 8259CL).", "Our DFT code, r²SCAN DFPT Γ-point phonons with their ground state (4 atoms, 108 k-points): 3.9 min on 4 vCPUs (Intel Xeon 6975P-C).", "pydefect, finite-size charge corrections, 8 runs: 2 to 3 s each on 4 vCPUs (AMD EPYC), summing to 22 s.", "Its runs, timed or not, include those on the perfect crystal, and any on an element, but not those behind its hull of competing phases."]}}